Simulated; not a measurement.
{"formula": "Cs2RhCl6", "space_group": "Fm-3m", "property": "orbital make-up of the electronic states", "method": {"name": "r²SCAN+rVV10, with Löwdin's projections of the states", "program": "our DFT code", "known_error": "In our tests on 61 crystals, our DFT code and VASP agreed within 0.05 eV on a centre and 1 point on a share nine times in ten, but another choice of orbitals often changes a share by 10 to 60% of itself, and typically moves a centre by 0.1 eV, or by 0.3 for an early metal's d and 0.7 for a metal's p."}, "notes": ["Our DFT code projects the states on free atoms' orbitals, made orthogonal by Löwdin's method, and our own script averages over energy, so counts and shares are approximate.", "A shell's centre is the mean energy of the middle 80% of its filled states, over all its element's atoms, and its marks are the means around their 10% and 90% points. Its count includes its share of the bonds, so a formally empty shell has one too.", "Energies are from the valence-band top, and states are counted down to −12 eV, or −17 for Cs 5p and Cl 3p. A shell may have gaps between its marks, so its centre is a mean and needn't be a level. Weight in a distant band can pull a mark far out, and the centre too.", "The shares of the highest filled and the lowest empty state are means over any states that are degenerate with them. Those within 0.3 eV can differ, since a flatter band nearby can outweigh that state.", "The rest of the states lies in shells that aren't named, such as most elements' outer s, or in no orbital, as between the atoms. Most metals' empty p shells aren't projected on, so their neighbours' counts and shares take in part of that weight.", "The empty d shell of Cs isn't projected on, so the other atoms' shares take in part of that weight.", "These states are calculated without spin–orbit coupling, which would split Cs 5p.", "The remaining notes are on the crystal's structure and ground state.", "Without a U, the gap in r²SCAN+rVV10 of a compound with moments on an open d shell can be several times too narrow.", "r²SCAN+rVV10 can choose the wrong magnetic order, or give one to a crystal that really has none."], "caution": "The crystal's structure or ground state is in some doubt; see the notes after the results.", "values": {"filled_shells": {"Cs 5p": {"electrons_per_atom": 6.0, "centre_eV": -6.24, "lower_mark_eV": -6.4, "upper_mark_eV": -5.5}, "Rh 4d": {"electrons_per_atom": 7.8, "centre_eV": -2.71, "lower_mark_eV": -4.5, "upper_mark_eV": -0.2}, "Cl 3p": {"electrons_per_atom": 5.5, "centre_eV": -1.97, "lower_mark_eV": -4.2, "upper_mark_eV": -0.7}}, "shares_within_0.3_eV_of_the_valence_band_top_percent": {"Rh 4d": 53, "Cl 3p": 45, "the rest": 2}, "shares_within_0.3_eV_of_the_conduction_band_bottom_percent": {"Rh 4d": 52, "Cl 3p": 47, "the rest": 1}, "shares_of_the_highest_filled_state_percent": {"Rh 4d": 51, "Cl 3p": 48, "the rest": 1}, "shares_of_the_lowest_empty_state_percent": {"Rh 4d": 53, "Cl 3p": 45, "the rest": 2}, "other_spins_edge_below_the_valence_band_top_eV": 0.25, "other_spins_edge_above_the_conduction_band_bottom_eV": 1.66, "top_and_bottom_have_opposite_spins": false}, "structure": {"cell": {"a": 10.092}, "sites": [["Cs", "8c", 0.25, 0.25, 0.25], ["Rh", "4a", 0, 0, 0], ["Cl", "24e", 0.231, 0, 0]], "relaxed_in": "r²SCAN+rVV10", "starting_structure": "a calculated one, made by putting other elements into a structure from the Materials Project or the Crystallography Open Database and relaxing it with the learned potential PET-OMat"}, "ground_state": {"method": "r²SCAN+rVV10", "program": "our DFT code", "energy_above_hull_meV_per_atom": 0, "magnetic_order": "ferromagnetic"}, "notes_on_the_results": {"notes": ["The remaining notes are on the crystal's structure and ground state.", "A distortion to a lower symmetry strains the crystal by up to 0.5%, which is averaged out in the structure that is given.", "The ground state leaves out spin–orbit coupling, which is strong on Rh, and can change or remove the moments, and with them the order and any gap."]}, "run_times": {"this_property": ["Our DFT code, r²SCAN+rVV10 single point with density of states, 2 runs (9 atoms, 10×10×10 k-mesh for the density of states, spin-polarised): 37 s (7×7×7 k-mesh) and 91 s (5×5×5 k-mesh) on 16 vCPUs."]}}